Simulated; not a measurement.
{"conductor": "NiAl (CsCl type)", "space_group": "Pm-3m (221)", "shape": "a free-standing (111) film with both faces ending in Al", "atoms_in_the_bare_cut's_repeat": "Al11Ni10", "nominal_thickness_nm_at_r²SCAN's_lattice": 1.73, "series": ["The (111) films of NiAl (CsCl type) with both faces ending in Al", "Conductors' bare films of about 1.8 nm in thickness"], "about": "The ballistic conductance counts the channels that are open along the current, with the atoms at rest. It's the most that this perfect periodic structure could pass, with ideal contacts, and isn't a resistivity: a real line conducts far less once it's longer than a mean free path, and roughness can scatter its surface's states most.", "method": "Plane-wave PAW DFT in VASP, in r²SCAN, PBEsol and RPBE, at 450 eV, with the datasets Al and Ni, about 15 Å of vacuum and no dipole correction. The structure is r²SCAN's, and in PBEsol and RPBE it's scaled evenly to that method's own bulk volume, without being relaxed again. The self-consistent run, which gives the work function, has a Gaussian smearing of 0.06 eV, and k-points that span 60 Å or more. In its fixed potential we took the bands and their slopes at 403 k-points in r²SCAN, on a mesh that is 2 times as fine near the Fermi level. Our own script then continued each level linearly across its cell of that mesh, found the chemical potential at 300 K, and averaged the number of open channels over the electrons' energies. The bulk's values are calculated likewise, along the same direction. The nominal thickness is that of a layer that holds the conductor's atoms at the bulk's mean volume for an atom. The excess energy is at 0 K, over as much of the bulk crystal as its atoms make, with the rest as Al metal. That is a lower bound, as the conductor may form a richer compound before it can stand beside that element. 1 fΩ m² is 10⁻¹⁵ Ω m², and one quantum is 77.5 µS.", "structure_found_by": "It's a flat cut through the crystal. It keeps r²SCAN's bulk lattice along its plane, in the shortest repeat. PBEsol relaxed all its atoms, both as cut and from a shaken start with no symmetry. The shaken one ended no lower, to within 7 meV, so r²SCAN then relaxed the other. Longer repeats and other packings weren't searched, so it needn't be the lowest form, and a real film might reconstruct or break up. r²SCAN's relaxation has 0.1 eV of smearing, and k-points that span 40 Å or more. With those it also tried a start with parallel moments and one with mixed signs. No moment of 0.1 μB stayed that lowers the cell by 3 meV, so the final runs start with no spin.", "tests": "Our sums gave free electrons' exact conductance within 1% in one, two and three dimensions, but they can miscount at a node or a small gap, usually upwards, unless the mesh there is very fine. Several metals' bulk conductances are within about 1% of those that a second code, our DFT code, gave by another method, and CoSi's and CuAl2's within 3%. A finer mesh moved most tested bulks' by at most about 1%. In seven films, of Cu, Ru, Mo, NiAl, MoP, CoSi and NbAs, a cutoff of 600 eV, 5 Å more vacuum, denser k-points or a finer mesh for the bands moved r²SCAN's conductance by at most 1.1%, its excess energy by 0.4% and its work function by 0.03 eV (0.7%). ", "lab_check": "The conductance hasn't been checked against measurements. The work functions missed our check, on 24 clean faces of ten elements, in films of 1.5 nm or more, against Derry, Kern and Worth's recommended values (as arXiv:1902.07811 quotes them). On average r²SCAN's were 0.28 eV (5.9%) off, PBEsol's 0.20 eV (4.2%) and RPBE's 0.41 eV (8.7%), mostly too low, where our mark was 5%. Their changes between faces were 38 to 43% off, against a mark of 35%, though about 89% had the right sign.", "results": {"r²SCAN": {"ballistic_conductance_along": {"[10-1]": {"in_quanta_of_2e2_over_h_per_nm_of_width": 15.8, "per_area_of_the_cross_section_per_fOhm_m2": 0.706, "the_bulk's_per_fOhm_m2": 1.03, "over_the_bulk's": 0.687, "quanta_with_the_chemical_potential_shifted_by_eV": {"-0.2": 16.3, "-0.1": 16.0, "+0.1": 15.8, "+0.2": 15.1}, "conductivity_over_the_bulk's_if_all_states_had_one_lifetime": 0.579}, "[1-21]": {"in_quanta_of_2e2_over_h_per_nm_of_width": 15.7, "per_area_of_the_cross_section_per_fOhm_m2": 0.703, "the_bulk's_per_fOhm_m2": 1.05, "over_the_bulk's": 0.672, "quanta_with_the_chemical_potential_shifted_by_eV": {"-0.2": 16.6, "-0.1": 16.1, "+0.1": 15.8, "+0.2": 15.1}, "conductivity_over_the_bulk's_if_all_states_had_one_lifetime": 0.579}}, "density_of_states_at_the_chemical_potential_per_eV_and_atom_of_the_conductor": 0.415, "the_bulk's_density_of_states": 0.391, "work_function_eV": 4.32, "excess_energy_eV_per_atom": 0.138, "excess_energy_per_nominal_surface_J_m2": 1.64}, "PBEsol": {"lengths_scaled_by": 1.0003, "ballistic_conductance_along": {"[10-1]": {"in_quanta_of_2e2_over_h_per_nm_of_width": 16.2, "per_area_of_the_cross_section_per_fOhm_m2": 0.723, "the_bulk's_per_fOhm_m2": 1.03, "over_the_bulk's": 0.701, "quanta_with_the_chemical_potential_shifted_by_eV": {"-0.2": 16.6, "-0.1": 16.4, "+0.1": 16.0, "+0.2": 15.2}, "conductivity_over_the_bulk's_if_all_states_had_one_lifetime": 0.581}, "[1-21]": {"in_quanta_of_2e2_over_h_per_nm_of_width": 16.1, "per_area_of_the_cross_section_per_fOhm_m2": 0.718, "the_bulk's_per_fOhm_m2": 1.05, "over_the_bulk's": 0.684, "quanta_with_the_chemical_potential_shifted_by_eV": {"-0.2": 17.0, "-0.1": 16.4, "+0.1": 16.0, "+0.2": 15.2}, "conductivity_over_the_bulk's_if_all_states_had_one_lifetime": 0.581}}, "density_of_states_at_the_chemical_potential_per_eV_and_atom_of_the_conductor": 0.481, "the_bulk's_density_of_states": 0.401, "work_function_eV": 4.31, "excess_energy_eV_per_atom": 0.141, "excess_energy_per_nominal_surface_J_m2": 1.67}, "RPBE": {"lengths_scaled_by": 1.0186, "ballistic_conductance_along": {"[10-1]": {"in_quanta_of_2e2_over_h_per_nm_of_width": 16.2, "per_area_of_the_cross_section_per_fOhm_m2": 0.712, "the_bulk's_per_fOhm_m2": 0.997, "over_the_bulk's": 0.714, "quanta_with_the_chemical_potential_shifted_by_eV": {"-0.2": 16.5, "-0.1": 16.5, "+0.1": 15.7, "+0.2": 14.9}, "conductivity_over_the_bulk's_if_all_states_had_one_lifetime": 0.587}, "[1-21]": {"in_quanta_of_2e2_over_h_per_nm_of_width": 16.3, "per_area_of_the_cross_section_per_fOhm_m2": 0.717, "the_bulk's_per_fOhm_m2": 1.01, "over_the_bulk's": 0.706, "quanta_with_the_chemical_potential_shifted_by_eV": {"-0.2": 16.9, "-0.1": 16.6, "+0.1": 15.9, "+0.2": 15.1}, "conductivity_over_the_bulk's_if_all_states_had_one_lifetime": 0.587}}, "density_of_states_at_the_chemical_potential_per_eV_and_atom_of_the_conductor": 0.534, "the_bulk's_density_of_states": 0.425, "work_function_eV": 4.21, "excess_energy_eV_per_atom": 0.121, "excess_energy_per_nominal_surface_J_m2": 1.38}}, "agreement_on_the_conductance_per_area": {"[10-1]": {"range_across_methods_as_percent_of_their_mean": 2, "it_is": "below the bulk's in every method"}, "[1-21]": {"range_across_methods_as_percent_of_their_mean": 2, "it_is": "below the bulk's in every method"}}, "inside_the_film": {"about": "In r²SCAN. The shares of the conductance along [10-1] weigh each state by its projections on the atoms' spheres, which favour d orbitals.", "layers": 21, "spacings_of_the_top_layers_in_the_bulk_and_here_A": [[0.826, 0.832], [0.826, 0.679], [0.826, 0.92]], "percent_of_the_conductance_by_layer_from_the_top": [["Al", 1.3], ["Ni", 7.3], ["Al", 1.0], ["Ni", 9.3], ["Al", 0.7], ["Ni", 9.5], ["Al", 0.8], ["Ni", 9.2], ["Al", 0.9], ["Ni", 9.5], ["Al", 1.0], ["Ni", 9.5], ["Al", 0.9], ["Ni", 9.2], ["Al", 0.8], ["Ni", 9.5], ["Al", 0.7], ["Ni", 9.3], ["Al", 1.0], ["Ni", 7.3], ["Al", 1.3]]}, "structure_in_r²SCAN": {"repeat_A": [[4.0469, 0.0, 0.0], [2.0235, 3.5047, 0.0]], "currents'_directions": {"[10-1]": [1.0, 0.0, 0.0], "[1-21]": [0.0, -1.0, 0.0]}, "atoms_A": [["Al", 2.023, 1.168, 7.543], ["Ni", 4.047, 2.336, 8.375], ["Al", 0.0, 0.0, 9.054], ["Ni", 2.023, 1.168, 9.973], ["Al", 4.047, 2.336, 10.799], ["Ni", 0.0, 0.0, 11.592], ["Al", 2.023, 1.168, 12.447], ["Ni", 4.047, 2.336, 13.282], ["Al", 0.0, 0.0, 14.088], ["Ni", 2.023, 1.168, 14.933], ["Al", 4.047, 2.336, 15.75], ["Ni", 0.0, 0.0, 16.567], ["Al", 2.023, 1.168, 17.412], ["Ni", 4.047, 2.336, 18.218], ["Al", 0.0, 0.0, 19.053], ["Ni", 2.023, 1.168, 19.908], ["Al", 4.047, 2.336, 20.701], ["Ni", 0.0, 0.0, 21.527], ["Al", 2.023, 1.168, 22.446], ["Ni", 4.047, 2.336, 23.125], ["Al", 0.0, 0.0, 23.957]]}, "run_times": ["r²SCAN relaxation of a bulk crystal, in VASP, 4 runs (1 to 2 atoms): 11 to 28 s each on 16 vCPUs (AMD EPYC).", "r²SCAN bands of a bulk crystal, in VASP (2 atoms): 209 s on 16 vCPUs (AMD EPYC).", "PBEsol relaxation of a bulk crystal, in VASP, 4 runs (1 to 2 atoms): 6 to 8 s each on 16 vCPUs (AMD EPYC).", "PBEsol bands of a bulk crystal, in VASP (2 atoms): 84 s on 16 vCPUs (AMD EPYC).", "RPBE relaxation of a bulk crystal, in VASP, 4 runs (1 to 2 atoms): 6 to 10 s each on 16 vCPUs (AMD EPYC).", "RPBE bands of a bulk crystal, in VASP (2 atoms): 85 s on 16 vCPUs (AMD EPYC).", "PBEsol relaxation of a film, in VASP, 2 runs (21 atoms): 177 to 771 s each on 16 vCPUs (AMD EPYC, Intel Xeon).", "r²SCAN relaxation of a film, in VASP (21 atoms): 283 s on 16 vCPUs (AMD EPYC).", "r²SCAN single point of a film, in VASP, 2 runs (21 atoms): 664 to 1,083 s each on 16 vCPUs (AMD EPYC, Intel Xeon).", "r²SCAN bands of a film, in VASP (21 atoms): 5,745 s on 16 vCPUs (AMD EPYC).", "r²SCAN single point of a bulk crystal, in VASP, 2 runs (1 to 2 atoms): 20 to 50 s each on 16 vCPUs (AMD EPYC, Intel Xeon).", "PBEsol bands of a film, in VASP (21 atoms): 2,212 s on 16 vCPUs (AMD EPYC).", "PBEsol single point of a bulk crystal, in VASP, 2 runs (1 to 2 atoms): 5 to 26 s each on 16 vCPUs (AMD EPYC, Intel Xeon).", "RPBE bands of a film, in VASP (21 atoms): 2,682 s on 16 vCPUs (AMD EPYC).", "RPBE single point of a bulk crystal, in VASP, 2 runs (1 to 2 atoms): 25 to 37 s each on 16 vCPUs (AMD EPYC, Intel Xeon)."]}